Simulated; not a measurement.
{"title": "HBr splitting its H–Br bond, from starts over Ga and Sb, on bare GaSb(110)", "sort": "an etchant's dissociation", "process": "chemical etching, by neutral molecules or atoms in a vacuum, with no ions, light or solvent", "equation": "the surface + HBr(g) → Br (on 1 Ga) + H (on 1 Sb)", "notation": "A star marks an atom that is bound to the rest of the solid, a dot a dangling bond, and (g) one molecule or atom in the gas.", "surface": "bare GaSb(110).", "molecules": ["HBr, hydrogen bromide"], "series": [{"series": "A molecule parts over two of the surface's atoms (the proton's relay: none; the surface: bare GaSb(110); the atoms to which its halves are drawn: Ga and Sb)", "what_changes": "the etchant", "here": "HBr"}, {"series": "A molecule parts over two of the surface's atoms (the etchant: HBr; the proton's relay: none; the surface: bare GaSb(110); the atoms to which its halves are drawn: Ga and Sb; the earlier steps' gas: HBr)", "what_changes": "the number of earlier steps on that atom", "here": "0"}], "method": {"slab": "The slab was cut from the bulk crystal, with 5 atomic layers and a bare, relaxed back. The lowest 2 are held. For this record DFT relaxed all but the 24 held atoms of the slab's 60 (Ga₃₀Sb₃₀), in a periodic cell of 12.95 by 12.21 Å at 90° (1.58 nm²) that is 25 Å high. The cell's sides and the held atoms' places were set beforehand, with our DFT code, another plane-wave PAW code.", "dft": "Plane-wave PAW DFT in VASP 6.6.1, with a cutoff of 500 eV, a 2×2 mesh of k-points shifted from Γ by 0.5 and 0.5 of a step, Gaussian smearing of 0.01 eV and a dipole correction. Each gas is one molecule in a box, at the same cutoff. The PAW datasets are VASP's Br_GW, Ga_d, H_GW and Sb_GW, whose projectors are applied in real space on slabs. Structures were converged on r²SCAN+rVV10's own forces, to 0.03 eV/Å unless a doubt says otherwise, by our optimiser, in which a learned potential only chooses the next point. Each energy is then a single point from a fresh start, with its total moment held at a whole number. Where a closed shell on a slab had orbitals that polarise easily, or a narrow gap, a start with opposed moments was tried too, and a triplet if that won, if the gap was narrow or, in r²SCAN+rVV10, if one atom had filled and empty levels close together. A molecule with a small gap was tried at other total moments. Other methods began from r²SCAN+rVV10's moments, and on a slab kept an open shell's total. The lowest state is given, and that search can miss a lower one. The values in HSE06-D3(BJ), rev-vdW-DF2 and RPBE are such single points on r²SCAN+rVV10's structures, and not those methods' own minima or saddles. RPBE has no dispersion term, so can put a state that dispersion binds, as it does a large adsorbed molecule, far too high. Short launches in RPBE start each run, seed its spins, and print the charges of r²SCAN+rVV10's orbitals, which they then hold still. Their energies and forces, of which VASP can warn, aren't used. HSE06's exact exchange is on VASP's coarser grid (PRECFOCK = Fast), which by an estimate puts about 1% of such cases off by 0.02 to 0.05 eV, or over 10% of a small value.", "search": "Paths were searched with the potential PET-MAD (PET-MAD-S 1.6, learned from r²SCAN without spin), with D3(BJ) added. From 4 choices of reacting atoms it relaxed 100 poses with the bonds half made, tried to climb from 6 of them to saddles, and drove the bonds from 10 other starts, and found 16 paths, repeats included. The choices were of these sorts: over two bonded atoms; over two atoms that aren't bonded. 6 of the lowest paths were then tried in DFT. The record gives one that runs downhill from the gas if there is one, and otherwise the lowest, preferring those without side reactions. A lower path, or another reaction altogether, may exist. Any barrier between the gas and the path's start wasn't searched for in DFT. Beside those counts, a second search from 26 new starts, with another learned potential, offered DFT two further paths.", "zero_point_terms": "They are harmonic, from the vibrations of 10 atoms at and around the reacting bonds, with all the others held. DFT's are from central differences of 0.03 Å, which soften the turning of an X–H, so that a free H₂'s or HF's reads up to about 200i cm⁻¹. "}, "known_errors": ["This sort of step hasn't been checked against measurements. Where 17 saddles from the same search were set against experiments, mostly for small molecules on silicon and metals, r²SCAN+rVV10's energy from the gas was off by 0.38 eV on average (70% of their mean size), and too low in 16. These checks, and any counts of repeated searches, are from calculations in our DFT code, another code. The quickest 26 of 28 steps that were searched afresh in both codes had the same sort of outcome, though in one a search found only a part of the path. Their r²SCAN+rVV10 barriers and other energies differed by a mean 0.018 eV (under 2%), and by at most 0.05 eV but for two reaction energies (0.13 and 0.28 eV), whose searches probably found different products. The other 2 weren't compared.", "In a random 44 steps with a whole barrier, a harder search from another seed moved that by a mean 0.04 eV (3%), and lowered no highest saddle by over 0.05 eV, but in two it found only a barrier 0.3 or 0.5 eV (5 or 48%) higher. Of eight with a partial or stray path, it lowered one by 1.05 eV (75% of those barriers' mean). Of 11 with no barrier, it gave a saddle in one. ", "Energies are electronic ones, extrapolated to no smearing, with no zero-point, thermal or entropy terms and no spin–orbit coupling. They hold for this slab and coverage, and the slab's size wasn't varied for this case."], "reacting_bonds": {"mechanism_searched": "The molecule's Br is drawn towards Ga, but may end elsewhere. Its H is drawn towards Sb, but may end elsewhere.", "site_and_mechanism": "over two atoms that aren't bonded", "bonds_to_break": ["Br61–H62"], "pairs_that_the_search_drew_together": ["Ga49–Br61", "Sb56–H62"]}, "outcome": "No barrier was found along this path. DFT followed it downhill to the reacted state. It starts 0.22 eV below the reactants apart, with the gas's nearest atom 3.4 Å from one of the surface's. The gas can also stay whole, as the adsorbed complex, and the barrier from that is unknown.", "values": [{"quantity": "barrier from the path's start to its end", "definition": "No saddle was found, in r²SCAN+rVV10. The other methods didn't test that.", "eV": {"r²SCAN+rVV10": 0.0}}, {"quantity": "adsorption energy", "definition": "The energy of the adsorbed complex less that of the reactants apart. It's negative where the gas binds, before it reacts. Only places near the reacting sites were searched.", "eV": {"r²SCAN+rVV10": -0.35, "HSE06-D3(BJ)": -0.45, "rev-vdW-DF2": -0.32, "RPBE": 0.09}, "agreement": "The slab's 3 methods with dispersion agree on the sign, and span 0.13 eV, or 37% of r²SCAN+rVV10's value. RPBE, without dispersion, has the opposite sign to r²SCAN+rVV10.", "zero_point_term_to_add_eV": {"r²SCAN+rVV10": 0.02}}, {"quantity": "reaction energy", "definition": "The energy of the path's end less that of the reactants apart. It's negative where the step releases energy. The product is the minimum in which this path ends, and may not be the lowest.", "eV": {"r²SCAN+rVV10": -1.07, "HSE06-D3(BJ)": -1.16, "rev-vdW-DF2": -0.99, "RPBE": -0.51}, "agreement": "The slab's 3 methods with dispersion agree on the sign, and span 0.17 eV, or 16% of r²SCAN+rVV10's value. RPBE, without dispersion, has the same sign as r²SCAN+rVV10.", "zero_point_term_to_add_eV": {"r²SCAN+rVV10": 0.03}}, {"quantity": "reaction energy to the lowest product found", "definition": "The energy of the same bond's splitting, to the lowest product of a separate search over sites and conformers, which a learned potential proposed and DFT relaxed. No path to that product was calculated. This case's series take this value. Its route or site: over two bonded atoms. In it Ga49 is bonded to Br61, Sb59, Sb43 and Sb55; Sb55 is bonded to H62, Ga51, Ga40 and Ga49; Br61 is bonded to Ga49; H62 is bonded to Sb55.", "eV": {"r²SCAN+rVV10": -1.28, "HSE06-D3(BJ)": -1.39, "rev-vdW-DF2": -1.16, "RPBE": -0.71}, "agreement": "The slab's 3 methods with dispersion agree on the sign, and span 0.23 eV, or 18% of r²SCAN+rVV10's value. RPBE, without dispersion, has the same sign as r²SCAN+rVV10."}], "states": {"about": "All of these are r²SCAN+rVV10's, unless a key names another method. An atom's number is its place in the cell, and a bonded neighbour is any atom within about 1.3 times the sum of the covalent radii, which at a saddle can be a mere contact. Energies count from the surface before the step, with any arriving gas far away. Stiff vibrations are the harmonic ones above 1300 cm⁻¹, of the atoms around the reacting bonds alone. A slab's gap and edges are those of the whole thin slab at its k-points, surface states and underside included, so they aren't the material's own. Those points omit Γ, so they can overstate even the slab's gap, and serve only to compare states. Where a molecule has no bound empty level, its LUMO is a state of its box. The dipole is the whole cell's, and is positive where its positive end is on top. Bader's charges are from VASP's smooth valence density, in basins that critic2 found, and in tests lay up to 0.23 e from those of our DFT code (about 6% of Si's, and 10% of H's). ", "in_order": [{"state": "the surface before the step", "is": "a minimum", "bonded_neighbours_Å": {"Ga49": "Sb43 2.62, Sb59 2.63, Sb55 2.63", "Sb56": "Ga52 2.63, Ga50 2.63, Ga39 2.68"}, "bader_charges_e": {"Ga49": 0.32, "Sb56": -0.28}, "gap_eV": {"r²SCAN+rVV10": 1.33, "HSE06-D3(BJ)": 1.67}, "band_edges_from_the_vacuum_eV": {"r²SCAN+rVV10": {"highest_filled": -5.12, "lowest_empty": -3.79}, "HSE06-D3(BJ)": {"highest_filled": -5.24, "lowest_empty": -3.57}}, "dipole_e_Å": 0.0}, {"state": "the arriving gas", "is": "a molecule of HBr", "lengths_Å": {"Br61–H62": 1.42}, "stiff_vibrations_per_cm": [2650], "bonded_neighbours_Å": {"Br61": "H62 1.42", "H62": "Br61 1.42"}, "bader_charges_e": {"Br61": -0.13, "H62": 0.13}, "homo_lumo_gap_eV": {"r²SCAN+rVV10": 6.77, "HSE06-D3(BJ)": 7.31}}, {"state": "the adsorbed complex", "is": "a minimum off the path, the lowest that was found with the gas whole, which may lie at another site", "energy_eV": -0.35, "lengths_Å": {"Br61–H62": 1.43, "Br61–Ga49": 3.02, "Br61–Sb60": 3.99}, "stiff_vibrations_per_cm": [2555], "bonded_neighbours_Å": {"Ga49": "Sb43 2.62, Sb59 2.64, Sb55 2.65", "Sb60": "Ga50 2.63, Ga54 2.63, Ga37 2.68", "Br61": "H62 1.43", "H62": "Br61 1.43"}, "bader_charges_e": {"Ga49": 0.37, "Sb60": -0.31, "Br61": -0.12, "H62": 0.13, "sum over the atoms from the gas": 0.01}, "gap_eV": {"r²SCAN+rVV10": 1.33, "HSE06-D3(BJ)": 1.67}, "dipole_e_Å": 0.18}, {"state": "the path's start", "is": "no minimum, but the point from which DFT's free relaxation began, as the potential's search placed it", "energy_eV": -0.22, "lengths_Å": {"Br61–H62": 1.43, "Ga49–Br61": 4.12, "Sb56–H62": 3.39}}, {"state": "the path's end", "is": "a minimum", "energy_eV": -1.07, "lengths_Å": {"Br61–H62": 3.14, "Ga49–Br61": 2.39, "Sb56–H62": 1.7}, "stiff_vibrations_per_cm": [1977], "bonded_neighbours_Å": {"Ga49": "Br61 2.39, Sb43 2.66, Sb55 2.67, Sb59 2.67", "Sb56": "H62 1.70, Ga52 2.66, Ga50 2.66, Ga39 2.69", "Br61": "Ga49 2.39", "H62": "Sb56 1.70"}, "bader_charges_e": {"Ga49": 0.57, "Sb56": -0.01, "Br61": -0.59, "H62": -0.21, "sum over the atoms from the gas": -0.8}, "gap_eV": {"r²SCAN+rVV10": 1.25, "HSE06-D3(BJ)": 1.59}, "dipole_e_Å": -0.22}]}, "structures": {"about": "Positions in Å of the reacting groups and the atoms that hold them, with the vacuum along +z. The minima and saddles are r²SCAN+rVV10's. The slab is periodic in its plane, so two bonded atoms may be printed a cell apart.", "the path's start": "Ga39 6.47 -0.07 12.84; Sb43 4.32 1.48 12.76; Ga49 4.32 3.45 14.49; Ga50 4.31 -2.63 14.43; Ga52 8.64 -2.62 14.44; Sb55 6.48 4.77 15.21; Sb56 6.47 -1.34 15.20; Sb59 2.16 4.77 15.21; Br61 4.60 1.64 18.18; H62 5.37 0.49 17.83", "the path's end": "Ga39 6.43 0.06 12.68; Sb43 4.29 1.58 12.78; Ga49 4.33 3.21 14.88; Ga50 4.07 -2.75 14.44; Ga52 8.87 -2.76 14.41; Sb55 6.45 4.79 15.23; Sb56 6.48 -1.66 14.76; Sb59 2.19 4.78 15.22; Br61 4.40 1.63 16.67; H62 6.52 -0.61 16.09"}, "run_times": ["search for the step's paths with the learned potential PET-MAD and D3(BJ) (62 atoms): 218 s on 16 vCPUs (Intel Xeon).", "starts for a second search with the learned potential PET-MAD and D3(BJ) (62 atoms): 77 s on 8 vCPUs (Intel Xeon).", "searches for saddles and their ends with a learned potential, and not DFT (62 atoms): 4 s on one shared H100.", "single points on a second search's paths with the learned potential PET-MAD and D3(BJ) (62 atoms): 21 s on 4 vCPUs (Intel Xeon).", "r²SCAN+rVV10 relaxation in VASP, with the learned potential PET-MAD choosing the steps, 5 runs (60 to 62 atoms): 321 to 2,277 s each on 32 vCPUs (AMD EPYC, Intel Xeon).", "r²SCAN+rVV10 single point in VASP, after a rough start in RPBE, 7 runs (60 to 62 atoms): 1,047 to 1,866 s each on 32 vCPUs (AMD EPYC, Intel Xeon).", "r²SCAN+rVV10 relaxation of a molecule in VASP, with the learned potential PET-MAD choosing the steps (2 atoms): 61 s on 8 vCPUs (AMD EPYC).", "r²SCAN+rVV10 single point of a molecule in VASP, after a rough start in RPBE (2 atoms): 95 s on 8 vCPUs (AMD EPYC).", "r²SCAN+rVV10 search for saddles and their ends in VASP, with the learned potential PET-MAD choosing the steps (62 atoms): 11,253 s on 32 vCPUs (AMD EPYC).", "search for the lowest product with the learned potential PET-MAD and D3(BJ) (62 atoms): 68 s on 16 vCPUs (AMD EPYC).", "rev-vdW-DF2 single point in VASP, after a rough start in RPBE, 4 runs (60 to 62 atoms): 799 to 947 s each on 32 vCPUs (AMD EPYC, Intel Xeon).", "RPBE single point in VASP, after a rough start in RPBE, 4 runs (60 to 62 atoms): 516 to 696 s each on 32 vCPUs (AMD EPYC, Intel Xeon).", "HSE06-D3(BJ) single point in VASP, after a rough start in RPBE, 4 runs (60 to 62 atoms): 2,830 to 9,608 s each on 32 vCPUs (AMD EPYC, Intel Xeon).", "rev-vdW-DF2 single point of a molecule in VASP, after a rough start in RPBE (2 atoms): 32 s on 8 vCPUs (AMD EPYC).", "RPBE single point of a molecule in VASP, after a rough start in RPBE (2 atoms): 15 s on 8 vCPUs (AMD EPYC).", "HSE06-D3(BJ) single point of a molecule in VASP, after a rough start in RPBE (2 atoms): 23 s on 8 vCPUs (AMD EPYC).", "r²SCAN+rVV10 force constants by finite differences in VASP, 3 runs (60 to 62 atoms): 7,508 to 20,215 s each on 32 vCPUs (AMD EPYC, Intel Xeon).", "r²SCAN+rVV10 force constants by finite differences in VASP (2 atoms): 238 s on 8 vCPUs (AMD EPYC)."]}